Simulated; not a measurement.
{"formula": "La12Ni6Ag", "space_group": "Im-3", "property": "Bader charges", "method": {"name": "r²SCAN, with Bader's analysis of the density", "program": "our DFT code", "known_error": "In our tests on over 100 crystals, our DFT code's and VASP's mean charges of an element differed by 0.01 e in the median, and by about 0.3 e at most, in perchlorates, where our DFT code's match a calculation with all the electrons."}, "notes": ["A Bader charge is not an oxidation state: in a salt it's usually smaller, and in an alloy it also counts how the atoms share the space.", "Our own script averages the atoms' charges, and gives any maximum of the density on a bond between two like atoms of a non-metal or metalloid to those atoms.", "Electrons between the atoms, as in an electride, count as an atom's unless the density has a maximum there."], "structure": {"cell": {"a": 10.149}, "sites": [["La", "24g", 0, 0.1834, 0.3092], ["Ni", "12e", 0.127, 0, 0.5], ["Ag", "2a", 0, 0, 0]], "relaxed_in": "r²SCAN", "starting_structure": "a calculated one from the Alexandria database"}, "values": {"mean_charges_e": {"La": 0.86, "Ni": -1.35, "Ag": -1.69}, "mean_basin_volumes_Å3": {"La": 28.5, "Ni": 22.5, "Ag": 40.2}, "electrons_outside_the_atoms_per_formula_unit": 0.48}, "ground_state": {"method": "r²SCAN", "program": "our DFT code", "energy_above_hull_meV_per_atom": 0, "magnetic_order": "none"}, "notes_on_the_results": {"notes": ["The density has maxima away from the nuclei, whose 0.48 electrons per formula unit belong to no atom."]}, "run_times": {"this_property": ["Our DFT code, r²SCAN single point with Bader charges (19 atoms, 6×6×6 k-mesh): 30 s on 16 vCPUs (Intel Xeon)."]}}